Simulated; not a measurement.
{"formula": "MnCrGeO6", "space_group": "P4_2nm", "property": "lattice thermal conductivity", "of": {"temperature_K": 300}, "method": {"name": "the phonons' Boltzmann equation with three-phonon, four-phonon and isotope scattering but none by spins, and wave-like tunnelling between branches, on forces from r²SCAN+U", "program": "The DFT code, phono3py 4.13 and FourPhonon 1.3, with our own scripts for the force constants", "known_error": "In our test of r²SCAN near 300 K on 44 crystals that are bonded in three dimensions, it lay typically 13% above single crystals' measured values and 50% above polycrystals', and one in ten was off by a factor of 2. None of those was a metal or a magnet, or held hydrogen."}, "notes": ["The conductivity is a mean over directions, for the perfect lattice as it is at 0 K, whether or not that survives to this temperature.", "The force constants were fitted to the forces in 40 randomly displaced supercells, with Born charges found by perturbation theory with PBEsol+U, on the crystal as relaxed in that, with a U of 2.8 eV on Cr and 3.9 eV on Mn.", "The forces are those of the antiferromagnetic state that was calculated, at 0 K. Heat that the spins carry is left out, and so is their scattering of phonons. That scattering would lower the lattice's part, above all where the spins are disordered. In our test at 300 K, MnF₂, MnO and MnTe, and NiO and Fe₂O₃ with a U, came out at 0.7 to 1.4 times their measured conductivities, but Cr₂O₃ at 3.4 times.", "The strongest bonds set the cubic forces' share, which says little of a loosely held atom.", "The carriers' medians are weighted by the heat that each mode carries, and that of the free path needn't be the product of the other two. These medians follow whichever modes still carry the heat, so more scattering can raise them.", "Branches are counted from the lowest at each wavevector.", "The phonons' mesh has 405 wavevectors, and a listed mode's share of the heat is that of all its equivalent wavevectors together. The modes nearest Γ also stand for the longer waves that the mesh misses, so their shares, and those of the lowest frequencies, depend on the mesh.", "Tunnelling between branches is in the conductivity, and is left out of the shares of the heat and of the medians.", "The crystal is taken as perfectly ordered, and any mixing of its elements on one kind of site, as in a solid solution, would usually lower the conductivity, and greatly if their masses differ widely.", "An element's sites are numbered in the order in which the structure lists them.", "The heat capacity and the diffusivity too are the vibrations' alone.", "Wavevectors q are in the reciprocal axes of the conventional cell.", "The remaining notes are on the crystal's structure and ground state.", "In our tests on oxides, the gap in r²SCAN with a U missed measured ones by 0.5 eV on average, and was about as often too wide as too narrow.", "r²SCAN+U can choose the wrong magnetic order, or give one to a crystal that really has none."], "structure": {"cell": {"a": 4.397, "c": 8.702}, "sites": [["Mn", "2a", 0, 0, 0], ["Cr", "2a", 0, 0, 0.332], ["Ge", "2a", 0, 0, 0.6642], ["O", "4c", 0.1956, 0.1956, 0.8307], ["O", "4c", 0.1959, 0.1959, 0.5004], ["O", "4c", 0.1966, 0.1966, 0.1644]], "relaxed_in": "r²SCAN+U (U = 1.7 eV on Mn and 1 eV on Cr)", "starting_structure": "a calculated one from the Alexandria database"}, "values": {"conductivity_W_per_m_K": 25, "conductivity_by_axis_W_per_m_K": {"a": 23, "b": 23, "c": 28}, "isotopically_pure_conductivity_W_per_m_K": 25, "conductivity_in_100_nm_grains_W_per_m_K": 14, "conductivity_by_axis_within_one_100_nm_grain_W_per_m_K": {"a": 14, "b": 14, "c": 16}, "frequency_below_which_heat_is_carried_in_100_nm_grains_cm-1": {"50%": 148, "90%": 307}, "percent_of_heat_by_the_lowest_three_branches_in_100_nm_grains": 57, "lattice_thermal_diffusivity_mm2_per_s": 8.0, "isochoric_heat_capacity_MJ_per_m3_K": 3.08, "heat_carriers": {"median_free_path_nm": 61, "median_speed_km_per_s": 4.7, "median_lifetime_ps": 11, "percent_of_heat_capacity_that_carries_half_the_heat": 1.2}, "frequency_below_which_heat_is_carried_cm-1": {"50%": 114, "90%": 263}, "percent_of_heat_by_frequency_cm-1": {"0 to 50": 8, "50 to 100": 31, "100 to 150": 30, "150 to 200": 14, "200 to 250": 6, "250 to 300": 5, "300 to 350": 3, "over 350": 4}, "percent_of_heat_by_branch": {"1": 31, "2": 19, "3": 21, "4": 4, "5": 7, "6": 2, "7 to 54": 16}, "modes_that_carry_the_most_heat": [{"branch": 3, "at": "q = (0, 0, 1/5)", "equivalent_wavevectors": 2, "frequency_cm-1": 74, "speed_km_per_s": 9.6, "lifetime_ps": 61, "percent_of_heat": 4.8}, {"branch": 3, "at": "q = (1/9, 0, 1/5)", "equivalent_wavevectors": 8, "frequency_cm-1": 100, "speed_km_per_s": 8.7, "lifetime_ps": 18, "percent_of_heat": 4.3}, {"branch": 3, "at": "q = (1/9, 0, 0)", "equivalent_wavevectors": 4, "frequency_cm-1": 66, "speed_km_per_s": 7.7, "lifetime_ps": 32, "percent_of_heat": 3.6}, {"branch": 1, "at": "q = (1/9, 0, 0)", "equivalent_wavevectors": 4, "frequency_cm-1": 42, "speed_km_per_s": 4.9, "lifetime_ps": 62, "percent_of_heat": 2.9}, {"branch": 1, "at": "q = (1/9, 0, 1/5)", "equivalent_wavevectors": 8, "frequency_cm-1": 53, "speed_km_per_s": 4.6, "lifetime_ps": 42, "percent_of_heat": 2.8}, {"branch": 1, "at": "q = (1/9, 1/9, 1/5)", "equivalent_wavevectors": 8, "frequency_cm-1": 55, "speed_km_per_s": 4.1, "lifetime_ps": 48, "percent_of_heat": 2.3}, {"branch": 1, "at": "q = (2/9, 1/9, 0)", "equivalent_wavevectors": 8, "frequency_cm-1": 82, "speed_km_per_s": 6.7, "lifetime_ps": 20, "percent_of_heat": 2.2}, {"branch": 1, "at": "q = (2/9, 1/9, 1/5)", "equivalent_wavevectors": 16, "frequency_cm-1": 85, "speed_km_per_s": 4.9, "lifetime_ps": 19, "percent_of_heat": 2.2}], "heat_capacity_weighted_anharmonic_linewidth_percent_of_frequency": 0.99, "cubic_forces_at_classical_thermal_displacements_percent_of_harmonic": 12, "four_phonon_percent_of_heat_carrying_phonons_scattering": 2, "tunnelling_percent_of_conductivity": 2}, "ground_state": {"method": "r²SCAN+U", "program": "dft", "energy_above_hull_meV_per_atom": 21, "magnetic_order": "antiferromagnetic"}, "notes_on_the_results": {"notes": ["The conductivity would be 2% higher without four-phonon scattering, and unchanged in the relaxation-time approximation.", "Our own correction for the longest sound waves, which phono3py's mesh samples poorly, gives 13% of the conductivity.", "The grains' walls are taken to scatter every phonon. The conductivity in grains includes 0.56 W/(m K) of tunnelling, which was calculated again with the walls' scattering added to the modes' widths. The values by axis within one grain include tunnelling.", "By the fitted force constants, the lowest optical mode at Γ is 155 cm⁻¹, moving the atoms mostly perpendicular to c, with 100% of its kinetic energy on O (37% on O3 and 33% on O2); and the lowest mode of the waves that double the cell, at Z, is 85 cm⁻¹, moving the atoms mostly perpendicular to c, with 31% of its kinetic energy on Ge, 29% on O (10% on O2), 20% on Cr and 20% on Mn. A mode can be low because its atoms are heavy, so these shares needn't show which atom is held most loosely.", "A separate calculation of its harmonic spectrum, by frozen waves, found no imaginary mode at its own wavevectors."]}, "run_times": {"this_property": ["Drawing of randomly displaced supercells: 3 s on 4 vCPUs (AMD EPYC).", "r²SCAN+U single point, 44 runs (spin-polarised): from 55 s (108 atoms, 6 k-points) to 6.0 min (180 atoms, 12 k-points) on 16 vCPUs (AMD EPYC), summing to 95 min.", "PBEsol+U single point, 2 runs (36 atoms, 32 k-points, spin-polarised): 26 to 27 s each on 4 vCPUs (AMD EPYC).", "PBEsol+U single point, 2 runs (36 atoms, spin-polarised): 18 s (147 k-points) and 24 s (6×6×6 k-mesh) on 16 vCPUs (AMD EPYC).", "PBEsol+U search for the lowest filling of the orbitals (36 atoms, 9 k-points, spin-polarised, light settings): 1.8 min on 4 vCPUs (AMD EPYC).", "PBEsol+U relaxation (36 atoms, 75 k-points, spin-polarised, 5 steps): 24 s on 16 vCPUs (AMD EPYC).", "PBEsol+U single point with band energies, 2 runs (36 atoms, 147 k-points, spin-polarised): 25 s (bands at 10 k-points) and 58 s (bands at 59 k-points) on 16 vCPUs (AMD EPYC).", "PBEsol+U DFPT permittivity and Born charges with their ground state (36 atoms, 147 k-points, further k-points of its own for the field's response, spin-polarised): 2.0 min on 16 vCPUs (AMD EPYC).", "phono3py and FourPhonon, phonon Boltzmann transport with three-phonon scattering and randomly sampled four-phonon processes, after a fit of force constants to given forces (18 atoms, 405 three-phonon q-points): 4.0 min on 16 vCPUs (AMD EPYC).", "Together these used 28 vCPU-hours."]}}